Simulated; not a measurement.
{"formula": "KTlHg2Cl8", "space_group": "P-1", "property": "orbital make-up of the electronic states", "method": {"name": "r²SCAN+rVV10, with Löwdin's projections of the states", "program": "our DFT code", "known_error": "In our tests on 61 crystals, our DFT code and VASP agreed within 0.05 eV on a centre and 1 point on a share nine times in ten, but another choice of orbitals often changes a share by 10 to 60% of itself, and typically moves a centre by 0.1 eV, or by 0.3 for an early metal's d and 0.7 for a metal's p."}, "notes": ["Our DFT code projects the states on free atoms' orbitals, made orthogonal by Löwdin's method, and our own script averages over energy, so counts and shares are approximate.", "A shell's centre is the mean energy of the middle 80% of its filled states, over all its element's atoms, and its marks are the means around their 10% and 90% points. Its count includes its share of the bonds, so a formally empty shell has one too.", "Energies are from the valence-band top, and states are counted down to −17 eV. A shell may have gaps between its marks, so its centre is a mean and needn't be a level. Weight in a distant band can pull a mark far out, and the centre too.", "The shares of the highest filled and the lowest empty state are means over any states that are degenerate with them. Those within 0.3 eV can differ, since a flatter band nearby can outweigh that state.", "The rest of the states lies in shells that aren't named, such as most elements' outer s, or in no orbital, as between the atoms. Most metals' empty p shells aren't projected on, so their neighbours' counts and shares take in part of that weight.", "These states are calculated without spin–orbit coupling, which would split Hg 5d and Tl 6p.", "The remaining notes are on the crystal's structure and ground state.", "The gap of a halide in r²SCAN+rVV10 is typically 25 to 35% too narrow, by our tests."], "structure": {"cell": {"a": 6.428, "b": 6.591, "c": 8.413, "alpha": 83.89, "beta": 73.73, "gamma": 90.05}, "sites": [["K", "1a", 0, 0, 0], ["Tl", "1b", 0, 0, 0.5], ["Hg", "2i", 0.4664, 0.4986, 0.2507], ["Cl", "2i", 0.211, 0.8279, 0.6779], ["Cl", "2i", 0.2343, 0.359, 0.5086], ["Cl", "2i", 0.2892, 0.8967, 0.2384], ["Cl", "2i", 0.2502, 0.4079, 0.9924]], "relaxed_in": "r²SCAN+rVV10", "starting_structure": "a calculated one from the Alexandria database"}, "values": {"filled_shells": {"K 3p": {"electrons_per_atom": 6.0, "centre_eV": -11.19, "lower_mark_eV": -11.2, "upper_mark_eV": -11.1}, "Tl 6s": {"electrons_per_atom": 1.1, "centre_eV": -5.79, "lower_mark_eV": -12.7, "upper_mark_eV": -4.2}, "Tl 6p": {"electrons_per_atom": 1.3, "centre_eV": null, "lower_mark_eV": null, "upper_mark_eV": -1.7}, "Hg 5d": {"electrons_per_atom": 9.9, "centre_eV": -5.35, "lower_mark_eV": -6.2, "upper_mark_eV": -3.8}, "Cl 3p": {"electrons_per_atom": 5.5, "centre_eV": -1.42, "lower_mark_eV": -3.8, "upper_mark_eV": -0.4}}, "shares_within_0.3_eV_of_the_valence_band_top_percent": {"Cl 3p": 91, "Hg 5d": 6, "the rest": 3}, "shares_within_0.3_eV_of_the_conduction_band_bottom_percent": {"Cl 3p": 46, "Tl 6s": 33, "Hg 5d": 2, "the rest": 19}, "shares_of_the_highest_filled_state_percent": {"Cl 3p": 88, "Hg 5d": 8, "the rest": 4}, "shares_of_the_lowest_empty_state_percent": {"Cl 3p": 43, "Tl 6s": 27, "Hg 5d": 4, "the rest": 27}}, "ground_state": {"method": "r²SCAN+rVV10", "program": "our DFT code", "energy_above_hull_meV_per_atom": 40, "magnetic_order": "none"}, "notes_on_the_results": {"notes": ["Part of Tl 6p lies far down, among the s bands, which pull its lower mark down to −14.1 eV, and can pull its centre too, which comes out at −6.90 eV, so neither is given as a value.", "The highest energy at which K 3p holds most of the states is −11.10 eV, and the next band begins 0.85 eV above that."]}, "run_times": {"this_property": ["Our DFT code, r²SCAN+rVV10 single point with density of states (12 atoms, 48 k-points, 567-point k-mesh for the density of states): 48 s on 16 vCPUs (Intel Xeon)."]}}